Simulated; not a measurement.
{"formula": "Mg6ZrSn", "space_group": "Amm2", "property": "relaxed structure and formation energy", "method": {"name": "r²SCAN", "program": "dft", "known_error": "On alloys and other crystals with few anions or none in our tests, it missed measured formation enthalpies by 0.05 eV per atom and volumes by 1.5% on average. Its competing phases and elements may have used any of our builds. Put on one zero, their energies agreed within 0.13 meV per atom in nine of ten, but about one magnetic run in fifty ended in another state."}, "notes": ["A learned potential took the relaxation's first steps, and DFT finished it. No distortion of lower symmetry was looked for, except any that an order of spins or orbitals brings, so the crystal may be unstable against one.", "The values with spin–orbit coupling rest on a further run, with no atom moved and the spins started along c. All the others leave it out.", "The hull is built from a list of measured and predicted phases of these elements, in the same method. Most of those were relaxed by a learned potential and then loosely by DFT, which in a few left the potential's cell as it was.", "In our tests the cohesive energies of 22 transition metals missed by 0.4 eV per atom on average, and a compound carries its elements' errors in proportion.", "The states at the Fermi level are averaged over about 0.1 eV.", "A label such as Mg1 counts that element's sites, in the structure's order.", "The formation energy is relative to hcp Mg, ω-Zr (lower in r²SCAN than its usual form) and grey Sn.", "The relaxed crystal is itself among the listed phases, one from the Materials Project.", "r²SCAN puts grey tin, the reference for Sn, about 0.1 eV per atom too far below white tin, the metal (against the real difference in Mehl et al., arXiv:2010.07168). So a metal's formation energy can be about 0.1 eV too high for each Sn atom, as our fit to measured intermetallics also finds, with a wide scatter. That changes its energy above the hull only where elemental Sn is a competing phase."], "caution": "Some of these results are doubtful; see the notes after them.", "structure": {"cell": {"a": 5.119, "b": 6.139, "c": 11.293}, "sites": [["Mg", "2a", 0, 0, -0.003], ["Mg", "2a", 0, 0, 0.5], ["Mg", "4d", 0, 0.2422, 0.2462], ["Mg", "4e", 0.5, 0.2494, 0.5901], ["Zr", "2b", 0.5, 0, 0.3427], ["Sn", "2b", 0.5, 0, 0.8375]], "relaxed_in": "r²SCAN", "before_relaxation": {"source": "a calculated one from the Alexandria database", "space_group": "Amm2", "cell": {"a": 5.11, "b": 6.182, "c": 11.346}, "sites": [["Mg", "2a", 0, 0, 0], ["Mg", "2a", 0, 0, 0.4992], ["Mg", "4d", 0, 0.2413, 0.2464], ["Mg", "4e", 0.5, 0.2488, 0.5894], ["Zr", "2b", 0.5, 0, 0.3416], ["Sn", "2b", 0.5, 0, 0.8377]]}}, "values": {"formation_energy_eV_per_atom": -0.051, "energy_above_hull_meV_per_atom": 115, "cohesive_energy_eV_per_atom": 2.45, "band_gap_eV": 0.0, "states_at_fermi_level_per_eV_per_atom": 0.42, "unenhanced_sommerfeld_coefficient_mJ_per_K2_per_mol_of_atoms": 0.99, "density_g_per_cm3": 3.33, "volume_Å3_per_atom": 22.18, "magnetic_order": "antiferromagnetic", "kind_of_order_is_decided_in_this_method": true, "net_moment_μB_per_formula_unit": 0.0, "formation_energy_with_spin_orbit_eV_per_atom": -0.051, "band_gap_with_spin_orbit_eV": 0.0, "states_at_fermi_level_with_spin_orbit_per_eV_per_atom": 0.42, "dimensions_of_bonding": 3, "is_polar": true, "nearest_neighbours_Å": {"Mg–Mg": 2.97, "Zr–Sn": 3.07}, "neighbours": {"Mg1": "10 Mg at 3.07 to 3.24 Å and 2 Sn at 3.13 Å [anticuboctahedron]", "Mg2": "10 Mg at 3.07 to 3.23 Å and 2 Zr at 3.12 Å [anticuboctahedron]", "Mg3": "8 Mg at 2.97 to 3.24 Å, 2 Zr at 3.15 Å and 2 Sn at 3.18 Å [anticuboctahedron]", "Mg4": "8 Mg at 3.06 to 3.17 Å, 2 Sn at 3.19 and 3.24 Å and 2 Zr at 3.19 and 3.24 Å [anticuboctahedron]", "Zr": "2 Sn at 3.07 Å and 10 Mg at 3.12 to 3.24 Å", "Sn": "2 Zr at 3.07 Å and 10 Mg at 3.13 to 3.24 Å [anticuboctahedron]"}, "lowest_mixture_of_other_formulas": [{"formula": "Mg", "share_of_atoms": 0.65}, {"formula": "Zr5Sn3", "space_group": "P6_3/mcm", "share_of_atoms": 0.2, "formation_energy_eV_per_atom": -0.633, "structure_is_from": "the Materials Project"}, {"formula": "Mg2Sn", "space_group": "Fm-3m", "share_of_atoms": 0.15, "formation_energy_eV_per_atom": -0.26, "structure_is_from": "the Materials Project"}], "energy_above_that_mixture_meV_per_atom": 115}, "notes_on_the_results": {"notes": ["Learned potentials relaxed some other structures of this formula and put them higher, and DFT didn't calculate them, so one may still be lower.", "Only some starts reach its moments, and DFT often gives such a metal moments that the real one lacks, so this one's may not be real.", "In its magnetic order, a distortion strains the crystal by up to 0.3% and shifts atoms by up to 0.02 Å, which is averaged out in the structure that is given."]}, "run_times": {"relaxation_and_ground_state": ["The learned potential PET-MAD, first guess at the structure, which DFT may not use (8 atoms): 12 s on 4 vCPUs (AMD EPYC).", "r²SCAN single point, 10 runs (8 atoms): from 8 s (200 k-points, light settings) to 39 s (768 k-points) on 4 vCPUs (AMD EPYC), summing to 2.7 min.", "r²SCAN single point, 6 runs (16 atoms, spin-polarised): from 8 s (96 k-points, light settings) to 68 s (384 k-points) on 16 vCPUs (AMD EPYC), summing to 2.4 min.", "r²SCAN relaxation, 8 runs: from 15 s (8 atoms, 768 k-points, 3 steps) to 3.5 min (16 atoms, 384 k-points, spin-polarised, 6 steps) on 16 vCPUs (AMD EPYC), summing to 6.5 min.", "r²SCAN single point with band energies (16 atoms, 384 k-points, bands at 198 k-points, spin-polarised): 97 s on 16 vCPUs (AMD EPYC).", "r²SCAN single point with density of states (16 atoms, 75 k-points, 600-point k-mesh for the density of states, spin-polarised): 58 s on 16 vCPUs (AMD EPYC).", "r²SCAN+SOC single point with density of states (16 atoms, 75 k-points, 600-point k-mesh for the density of states): 2.0 min on 16 vCPUs (AMD EPYC).", "Together these used 3.8 vCPU-hours."]}}